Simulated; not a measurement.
{"formula": "Pb2(SO4)F2", "space_group": "C2/c", "property": "point defect", "of": {"defect": "Cl on O's site", "site": ["O", "8f", 0.0899, 0.3609, 0.2874]}, "method": {"name": "HSE06 supercell at one k-point, with the atoms held where r²SCAN left them after a search in PBEsol, and corrected for its size", "program": "VASP 6.6.1, with our DFT code for the band gap and the permittivities, and pydefect 0.10.1 for the correction"}, "notes": ["Charges from +1 to −1 were calculated, in a supercell of 54 atoms whose images lie 9.6 Å apart. There, at one mean-value k-point, away from Γ, VASP relaxed twelve defect structures with PBEsol, and then, with r²SCAN, the best at each charge that the defect held. A relaxation stops, often at its first step in the second functional, once it is predicted to gain under 4 meV more in the first or 8 meV in the second, and that gain is counted. One that runs out of steps may have up to 50 meV left. The size correction (after Kumagai and Oba) uses a static permittivity of 20 to 40 by axis. Of two sites it is on the one that is lowest at a charge of +1, by 0.33 eV in PBEsol. Its other charges were started only there, and on another site its levels may differ.", "Only the nearest neighbours are listed, so longer bonds may be left out.", "In such a compound of Pb, HSE06's gap may be too wide as well as too narrow, and the levels' depths err with it.", "The remaining notes are on the crystal's structure and ground state.", "The gap in r²SCAN is typically 20 to 30% too narrow, by our tests.", "With spin–orbit coupling a gap in r²SCAN is usually too narrow, so it needn't be nearer the real one than the gap without."], "values": {"host_band_gap_eV": 5.05, "stable_charges": [1, -1], "transition_levels": [{"charges": "+1/-1", "above_valence_band_eV": 2.4, "below_conduction_band_eV": 2.66}]}, "structure": {"cell": {"a": 14.317, "b": 4.434, "c": 8.643, "beta": 107.91}, "sites": [["Pb", "8f", 0.155, -0.0118, 0.0765], ["S", "4e", 0, 0.5463, 0.25], ["O", "8f", -0.0054, 0.2562, 0.6077], ["O", "8f", 0.0899, 0.3609, 0.2874], ["F", "8f", 0.2471, 0.4677, 0.1209]], "relaxed_in": "r²SCAN", "starting_structure": "a measured one from the Crystallography Open Database"}, "ground_state": {"method": "r²SCAN", "program": "our DFT code", "energy_above_hull_meV_per_atom": 0, "magnetic_order": "none"}, "notes_on_the_results": {"notes": ["VASP then ran HSE06 on four of the defect's structures and on the perfect cell, with the atoms held. Those are the states that were stable in r²SCAN or might become so, and the hybrid hasn't tested any other charge. The valence-band top is the perfect cell's highest level, moved by r²SCAN's step from its k-point to the true top, and the gap of 5.1 eV is HSE06's by our DFT code. These values leave out spin–orbit coupling, which narrows the ground state's gap by 0.52 eV.", "As the Fermi level rises through the gap, the defect's charge goes from +1 to −1. (+1/−1) lies 2.40 eV above the valence-band top and 2.66 eV below the conduction-band bottom. It takes more than one electron at once (negative U), and there the charge 0 lies 0.56 eV higher.", "Counting from the valence-band top, the study from r²SCAN's energies, in the same gap, has (+1/−1) at 2.23 eV.", "At a charge of +1, it has 1 S at 2.03 Å, where O had 1 S at 1.48 Å. At a charge of −1, it has 4 F at 2.75 to 3.06 Å, 5 Pb at 2.86 to 3.35 Å, 3 O at 2.87 to 3.06 Å and 1 S at 3.11 Å, where O had 1 S at 1.48 Å, 3 O at 2.42 to 2.45 Å, 2 Pb at 2.83 Å and 2 F at 2.82 to 3.06 Å, and lies 0.6 Å off the site, and one S atom has moved 1.2 Å away from the defect's site."], "on_the_method": {"known_error": "Twenty donors' levels were 0.13 eV from measured ones on average, but the eight deeper than 0.1 eV were 0.3 off and the worst 1.2."}}, "run_times": {"this_property": ["Our DFT code, r²SCAN single point (18 atoms, 36 k-points): 10 s on 4 vCPUs (AMD EPYC).", "Our DFT code, r²SCAN single point (18 atoms, 144 k-points): 8 s on 16 vCPUs (AMD EPYC).", "Our DFT code, HSE06 single point with band energies (18 atoms, 30 k-points, bands at 3 k-points): 94 s on 16 vCPUs (AMD EPYC).", "Our DFT code, r²SCAN single point with band energies (18 atoms, 80 k-points, bands at 4 k-points): 16 s on 4 vCPUs (AMD EPYC).", "Our DFT code, r²SCAN DFPT Γ-point phonons, permittivity and Born charges with their ground state (18 atoms, 36 k-points, further k-points of its own for the field's response): 27 s on 16 vCPUs (AMD EPYC).", "pydefect, finite-size charge corrections, 20 runs: 1 to 3 s each on 4 vCPUs (AMD EPYC), summing to 44 s.", "Its runs, timed or not, include those on the perfect crystal, and the semilocal search for the defect's structures."]}}